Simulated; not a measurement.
{"formula": "Mo2S3", "space_group": "P2_1/m", "property": "relaxed structure and ground state", "method": {"name": "revPBE+D3", "program": "dft", "in_general": "The crystal is relaxed with density functional theory in a plane-wave PAW code, using revPBE+D3, with spin. That is revPBE, a GGA functional, with the D3(BJ) correction for dispersion forces. DFT starts from a learned potential's guess (PET-MAD or PET-OMat) where that lies near the starting structure, and from the starting structure too where the guess goes far. A few collinear magnetic orders are tried wherever a moment survives, and the relaxation keeps the starting symmetry unless such an order lowers it. All this is at 0 K, for perfectly ordered crystals, without zero-point energy, spin–orbit coupling or a Hubbard U."}, "values": {"volume_Å3_per_atom": 15.51, "density_g_per_cm3": 6.17, "formation_energy_eV_per_atom": -0.831, "band_gap_eV": 0.0, "magnetic_order": "none"}, "structure": {"cell": {"a": 5.979, "b": 3.142, "c": 8.45, "beta": 102.24}, "sites": [["Mo", "2e", 0.1107, 0.25, 0.1287], ["Mo", "2e", 0.3093, 0.25, 0.5101], ["S", "2e", 0.511, 0.25, 0.2975], ["S", "2e", 0.7196, 0.25, 0.0181], ["S", "2e", 0.9778, 0.25, 0.6586]], "relaxed_in": "revPBE+D3", "starting_structure": "a measured one from the Crystallography Open Database", "before_relaxation": {"space_group": "P2_1/m", "cell": {"a": 6.092, "b": 3.208, "c": 8.634, "beta": 102.43}, "sites": [["Mo", "2e", 0.108, 0.25, 0.132], ["Mo", "2e", 0.31, 0.25, 0.509], ["S", "2e", 0.505, 0.25, 0.303], ["S", "2e", 0.729, 0.25, 0.016], ["S", "2e", 0.963, 0.25, 0.661]]}}, "measured": ["Measured at an unlisted temperature: a = 6.092 Å, b = 3.208 Å, c = 8.634 Å and β = 102.43° (Journal of Solid State Chemistry 2, 188, 1970; COD 1527605). The relaxed volume is 5.8% smaller. In the measured cell, the relaxed fractional coordinates put every atom within 0.10 Å of its measured place."], "notes_on_the_results": {"notes": ["Relaxed Mo₂S₃: space group P2_1/m, 10 atoms in the primitive cell, 15.51 Å³ per atom, 6.17 g/cm³", "Neighbours: Mo1 has 6 S at 2.33 to 2.53 Å and 5 Mo (2 at 2.78, 2 at 3.14 and 1 at 3.19 Å) [MoS₆ octahedron, angles 77 to 107°]. Mo2 has 6 S at 2.35 to 2.56 Å and 5 Mo (2 at 2.80, 2 at 3.14 and 1 at 3.19 Å) [MoS₆ octahedron, angles 77 to 107°]. S1 has 4 Mo (2 at 2.35, 1 at 2.37 and 1 at 2.51 Å). S2 has 3 Mo (1 at 2.33 and 2 at 2.36 Å). S3 has 5 Mo (4 at 2.53 and 1 at 2.56 Å).", "Formation energy: −0.831 eV per atom, from bcc Mo (space group Im-3m) and orthorhombic S₈ (space group Fddd).", "Magnetism: no moments. No lower state came from starting with parallel or opposed spins.", "Band gap (revPBE+D3): none, so it is a metal. The density of states at the Fermi level, averaged over about 0.1 eV, is 0.45 per eV per atom."]}, "run_times": {"this_calculation": ["revPBE+D3 single point, 10 runs (10 atoms): from 5 s (192 k-points, light settings) to 12 s (560 k-points) on 4 vCPUs (AMD EPYC), summing to 85 s.", "revPBE+D3 single point, 2 runs (20 atoms, spin-polarised, light settings): 4 s (96 k-points) and 6 s (120 k-points) on 16 vCPUs (AMD EPYC).", "revPBE+D3 relaxation, 2 runs (10 atoms): 8 s (240 k-points, 8 steps) and 8 s (560 k-points, 5 steps) on 16 vCPUs (AMD EPYC).", "revPBE+D3 single point with band energies (10 atoms, 300 k-points, bands at 396 k-points): 6 s on 16 vCPUs (AMD EPYC).", "s-dftd3, D3 dispersion energies at several volumes (10 atoms): 1 s on 4 vCPUs (AMD EPYC).", "Together these used 14 vCPU-minutes."]}}